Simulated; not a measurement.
{"formula": "HfRh3", "space_group": "Pm-3m", "property": "electric field gradients and quadrupole couplings", "method": {"name": "r²SCAN", "program": "dft", "known_error": "In our tests on 74 crystals, 83 quadrupole couplings of various elements lay typically 10% from the measured ones, and within 25% four times in five, though small ones can be far off."}, "notes": ["The gradients are for atoms at rest. Vzz is the tensor's principal value of largest size.", "Spin–orbit coupling is left out, which can move the gradients at and beside Hf. In our tests it moved some heavy elements' by next to nothing, and Bi's in Bi₂Se₃ by over half."], "values": {"sites": {"Hf": {"Vzz_1e21_V_per_m2": 0.0}, "Rh": {"Vzz_1e21_V_per_m2": -3.83, "asymmetry": 0.0, "Vzz_axis": "along ⟨100⟩"}}}, "structure": {"cell": {"a": 3.916}, "sites": [["Hf", "1a", 0, 0, 0], ["Rh", "3c", 0, 0.5, 0.5]], "relaxed_in": "r²SCAN", "starting_structure": "a measured one from the Crystallography Open Database"}, "ground_state": {"method": "r²SCAN", "program": "dft", "energy_above_hull_meV_per_atom": 0, "magnetic_order": "none"}, "notes_on_the_results": {"notes": ["By Löwdin's projections, Rh's d orbitals hold 8.26 electrons, and dxy + dx²−y² − (dxz + dyz)/2 − dz² is +0.07, with z along the axis of Vzz. These counts move charge from anions to cations, so they compare only between sites with like neighbours, and to about 0.03 electron. A positive imbalance makes Vzz more positive, but uneven p orbitals, which aren't counted, often outweigh it."]}, "run_times": {"this_property": ["r²SCAN single point with electric field gradients, 2 runs (4 atoms): 6 s (6,912 k-points) and 11 s (16,000 k-points) on 4 vCPUs (AMD EPYC).", "r²SCAN single point (4 atoms, 3,456 k-points): 12 s on 4 vCPUs (AMD EPYC).", "Together these used 1.9 vCPU-minutes."]}}